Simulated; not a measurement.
{"formula": "La4PNS2", "space_group": "P2/m", "property": "relaxed structure and formation energy", "method": {"name": "r²SCAN", "program": "dft", "known_error": "On compounds other than oxides and halides in our tests, it missed measured formation enthalpies by 0.06 eV per atom and volumes by 1.6% on average. Its competing phases and elements may have used any of our builds. Put on one zero, their energies agreed within 0.13 meV per atom in nine of ten, but about one magnetic run in fifty ended in another state."}, "notes": ["A learned potential took the relaxation's first steps, and DFT finished it. No distortion of lower symmetry was looked for, except any that an order of spins or orbitals brings, so the crystal may be unstable against one.", "The hull is built from a list of measured and predicted phases of these elements, in the same method. Most of those were relaxed by a learned potential and then loosely by DFT, which in a few left the potential's cell as it was.", "The states at the Fermi level are averaged over about 0.1 eV.", "A label such as La1 counts that element's sites, in the structure's order.", "Our list of phases has no other structure of this formula, so none was compared."], "structure": {"cell": {"a": 7.069, "b": 4.069, "c": 7.181, "beta": 109.1}, "sites": [["La", "2m", 0.2762, 0, 0.7793], ["La", "2n", 0.2621, 0.5, 0.2325], ["P", "1a", 0, 0, 0], ["N", "1e", 0.5, 0.5, 0], ["S", "1f", 0, 0.5, 0.5], ["S", "1g", 0.5, 0, 0.5]], "relaxed_in": "r²SCAN", "before_relaxation": {"source": "a calculated one from the Alexandria database", "space_group": "P2/m", "cell": {"a": 7.064, "b": 4.061, "c": 7.17, "beta": 109.02}, "sites": [["La", "2m", 0.2759, 0, 0.7789], ["La", "2n", 0.262, 0.5, 0.2327], ["P", "1a", 0, 0, 0], ["N", "1e", 0.5, 0.5, 0], ["S", "1f", 0, 0.5, 0.5], ["S", "1g", 0.5, 0, 0.5]]}}, "values": {"formation_energy_eV_per_atom": -2.03, "energy_above_hull_meV_per_atom": 66, "cohesive_energy_eV_per_atom": 5.76, "band_gap_eV": 0.0, "states_at_fermi_level_per_eV_per_atom": 0.34, "unenhanced_sommerfeld_coefficient_mJ_per_K2_per_mol_of_atoms": 0.8, "density_g_per_cm3": 5.65, "volume_Å3_per_atom": 24.4, "magnetic_order": "none", "dimensions_of_bonding": 3, "is_polar": false, "nearest_neighbours_Å": {"La–N": 2.73, "La–P": 2.89, "La–S": 2.92}, "neighbours": {"La1": "2 N at 2.74 Å, 1 P at 2.89 Å, 3 S (1 at 2.93 and 2 at 3.07 Å) and 5 La (1 at 3.67 and 4 at 3.87 Å) [LaN₂PS₃ octahedron, angles 83 to 96°]", "La2": "1 N at 2.73 Å, 2 P at 2.89 Å, 3 S (2 at 2.92 and 1 at 3.07 Å) and 4 La at 3.87 Å [LaNP₂S₃ octahedron, angles 86 to 94°]", "P": "6 La at 2.89 Å", "N": "6 La (2 at 2.73 and 4 at 2.74 Å)", "S1": "6 La at 3.07 Å", "S2": "6 La (4 at 2.92 and 2 at 2.93 Å)"}, "lowest_mixture_of_other_formulas": [{"formula": "La3PS2", "space_group": "Immm", "share_of_atoms": 0.5, "formation_energy_eV_per_atom": -2.278, "structure_is_from": "Alexandria"}, {"formula": "La4N3S", "space_group": "R-3m", "share_of_atoms": 0.333, "formation_energy_eV_per_atom": -1.776, "structure_is_by_analogy": true}, {"formula": "La2PS", "space_group": "R-3m", "share_of_atoms": 0.167, "formation_energy_eV_per_atom": -2.186, "structure_is_by_analogy": true}], "energy_above_that_mixture_meV_per_atom": 66}, "notes_on_the_results": {"notes": ["Through its 1 P, 2 N and 3 S, La1 shares edges with 12 La, and corners with 6 La (La–N/P/S–La 180°). Through its 2 P, 1 N and 3 S, La2 shares edges with 12 La, and corners with 6 La (La–N/P/S–La 180°).", "The formation energy is relative to double hcp La, black P (measured enthalpies usually start from red P or else from white P, which lies higher), N₂ molecules and orthorhombic S₈.", "No lower state came from starting with parallel spins. The first, coarse run had moments, which died in the relaxation."]}, "run_times": {"relaxation_and_ground_state": ["The learned potential PET-MAD, first guess at the structure, which DFT may not use (8 atoms): 11 s on 4 vCPUs (AMD EPYC).", "r²SCAN single point, 4 runs (8 atoms): from 9 s (168 k-points, light settings) to 18 s (168 k-points, spin-polarised, light settings) on 4 vCPUs (AMD EPYC), summing to 61 s.", "r²SCAN single point (8 atoms, 420 k-points): 6 s on 16 vCPUs (AMD EPYC).", "r²SCAN relaxation, 2 runs (8 atoms, 224 k-points, spin-polarised, 4 steps): 17 to 22 s each on 16 vCPUs (AMD EPYC).", "r²SCAN single point with band energies (8 atoms, 240 k-points, bands at 324 k-points): 15 s on 16 vCPUs (AMD EPYC).", "Together these used 21 vCPU-minutes."]}}